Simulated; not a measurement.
{"subject": "2H-MoTe₂ with Br on 2.08% of the Te sites (5.4×10²⁰ cm⁻³)", "series": ["Dopants on 2.08% of the Te sites of 2H-MoTe₂ (5.4×10²⁰ cm⁻³)", "Br on Te in 2H-MoTe₂"], "host": {"name": "2H-MoTe₂", "space_group": "P6_3/mmc", "conventional_vectors_ang": {"a": [3.542, 0.0, 0.0], "b": [-1.771, 3.068, 0.0], "c": [0.0, 0.0, 14.181]}, "about": "Its lattice was relaxed beforehand in our DFT code, with r²SCAN+rVV10. It's the bulk layered crystal, and not a monolayer. Where the cell has several layers, only one holds a dopant.", "conduction_edge_at": "0.58 of the way from Γ to K", "valence_edge_at": "Γ"}, "cell": {"about": "One neutral dopant in a periodic cell with the undoped lattice, so the dopants form an ordered array, all of them substitutional, with no pairs, clusters or compensating defects. It doesn't show whether so much can be dissolved, or how much of it would be active in a real sample. In particular, one neutral dopant can't form a negative DX centre by taking another's electron.", "formula": "Mo24Te47Br", "nearest_dopants_apart_ang": 12.3, "vectors_ang": [[0.0, 12.271, 0.0], [-10.627, 6.135, 0.0], [0.0, 0.0, 14.181]]}, "structure": {"method": "r²SCAN+rVV10 in VASP 6.6.1 (our patched build), on a k-mesh of 3×3×3, through Γ, with our own optimiser. PBEsol first relaxed 6 starts with no symmetry in a cell of 72 atoms: the dopant on its site, with its neighbours moved out or in, with a bond broken in either of two ways, and shaken. r²SCAN+rVV10 then relaxed the lowest few there, each with the symmetry that it nearly had, and the best once more with no symmetry and a bond stretched. A form with less symmetry is taken only if it's lower by about 0.03 eV. In r²SCAN+rVV10, a dopant whose valence differs from the replaced atom's began with a moment, and unless one is given lost it, or was lower without it. A hybrid's own relaxation, which wasn't run, might trap a carrier that this leaves free.", "site": "Te site, beside 3 Mo", "point_group": "m", "keeps_the_site's_symmetry": false, "dopant's_move_ang": 0.16, "bonds_ang": ["Mo 2.626", "Mo 2.672", "Mo 2.672"], "moment_bohr_magnetons": 0.99, "the_replaced_atom's_bonds_ang": ["Mo 2.722", "Mo 2.722", "Mo 2.722"], "atoms_near_the_dopant_ang": ["Br 0.000 0.000 0.000", "Mo -1.780 -1.028 1.635", "Mo -0.118 2.100 1.647", "Mo 1.760 -1.153 1.647", "Te 0.011 0.006 3.427", "Te 3.501 -0.027 -0.140", "Te 1.727 3.046 -0.140", "Te -1.790 -3.068 -0.163", "Te -3.552 -0.016 -0.163", "Te -1.833 3.069 -0.199", "Te 1.741 -3.122 -0.199", "Te -0.034 2.019 -3.650", "Te 1.731 -1.039 -3.650"], "other_forms": [{"energy_over_it_eV": 0.04, "site": "Te site, beside 3 Mo", "point_group": "3m", "keeps_the_site's_symmetry": true, "dopant's_move_ang": 0.13, "bonds_ang": ["Mo 2.628", "Mo 2.628", "Mo 2.628"]}], "notes": ["Another site or form lies close, and the other methods might prefer it."]}, "lattice_strain": {"method": "r²SCAN+rVV10 in VASP 6.6.1 (our patched build): the doped cell's stress, less the undoped cell's and corrected for the plane waves' cutoff and the forces left on its atoms, over the host's stiffness. This is the strain that would free the cell, to first order, averaged over the dopant's orientations. It includes the free carriers' own effect. The bands below are at the undoped lattice, and the gap's further change is the undoped host's under this strain, in r²SCAN+rVV10.", "known_error": "Against measured lattices, for 17 dopants in Si, Ge, diamond, GaAs, GaSb and two oxides, the median error in the strain over the dopants' density was 0.25 Å³, or 9%, with every sign right, which passed our check. In those oxides, Nb's in SrTiO₃ was 1% too large, and Sn's in In₂O₃ 37% too small. It has no layered host.", "mean_linear_strain_percent": -0.015, "by_axis_percent": {"across c": 0.024, "along c": -0.094}, "linear_strain_over_the_dopants'_density_ang3": -0.28, "gap's_further_change_eV": -0.006}, "bands": {"method": "Each method is a self-consistent run in VASP 6.6.1 (our patched build) on the structure above, with a Gaussian smearing of 0.08 eV and no spin–orbit coupling. Our own script unfolds its orbitals by projecting them on the host's Bloch states. A doped cell's band edge is where most of the weight of the host's edge state has gone, so the dopant's own states may lie in the gap beyond it. Where the dopant splits degenerate states, an edge or valley is the mean of those that fold onto one k-point of the cell. Changes are from the same cell with no dopant, and an edge's own shift is against the mean potential at the cores of the host's atoms beyond the dopant's neighbours. A share on an atom is that of the weight within all the atoms' spheres. Carriers count as free where over half of their orbital (or 35%, if that gives a whole number of them) lies on the host's few states nearest the edge, or nearly all on its nearest dozen, and the edge itself holds some. Two filled orbitals that share one such state evenly count as one. The plane waves reach 330 eV, with the PAW files Br_GW, Mo_sv and Te_GW. The array folds host states near the conduction edge onto each other, and the dopant's self-consistent potential mixes them. The scattering potential is the root-mean-square matrix element between those that first become nearly level, about 0.02 eV from the edge and 0.59 Å⁻¹ apart, times the cell's volume. Where a second band is nearly level at the same wavevector, the mean includes the element with it too, which may be zero by symmetry. In the Born approximation the rate of scattering between them goes as its square. It isn't a mobility, and says nothing of scattering between other states. It's left out where the dopant mixes them strongly with further levels. Levels are from the doped cell's valence edge, and their ranges are over the k-points that were run. The dopant's own are the states with over a quarter of their weight on it, within the energies that were looked at.", "known_error": "Which of a dopant's carriers are bound, and its own levels, weren't checked against measurements, and one dopant in a cell can't be a mixture of charge states. Mo on 6.25% of In₂O₃'s In sites has no free electrons here in HSE06, though measured Mo-doped films have 2 to 5×10²⁰ cm⁻³. In our tests on F in ZnO and Al in Si, a cutoff of 620 eV with finer grids moved the meta-GGAs' change of gap, Fermi level and mass by at most 1%. For Al in 54 atoms of Si, a finer k-mesh moved HSE06's by 3%, 1% and under 1%. The array's shape matters. For 147 dopants in two shapes of cell, scaled to one concentration, r²SCAN's change of gap differed by a median of 0.012 eV (28% of it), and for one in ten by over 0.04 eV, or more than its own size. ", "r²SCAN, a meta-GGA": {"k_mesh": "3×3×3, through Γ", "spin": "It was started with a moment, and the array's moments are all parallel. An edge's level is the two spins' mean.", "outcome": "It gives no free carriers.", "moment_bohr_magnetons": {"cell": 0.99, "in_the_dopant's_sphere": 0.01, "in_its_neighbours'": 1.2}, "undoped_gap_eV": 0.878, "gap_change_eV": 0.001, "conduction_edge": {"shift_eV": -0.018, "weight_kept_percent": 95, "on_the_dopant_percent": 0.8, "split_in_the_majority_spin_between": [{"shift_eV": -0.045, "weight_percent": 80}, {"shift_eV": 0.019, "weight_percent": 9}], "minority_spin_over_majority_eV": 0.028}, "valence_edge": {"shift_eV": -0.018, "weight_kept_percent": 98, "on_the_dopant_percent": 0.2, "split_in_the_minority_spin_between": [{"shift_eV": -0.047, "weight_percent": 32}, {"shift_eV": 0.022, "weight_percent": 64}], "minority_spin_over_majority_eV": 0.028}, "gap_between_the_cell's_filled_and_empty_bands_at_the_k_points_run_eV": 0.168, "next_valleys": [{"band": "conduction", "at": "K", "from_the_edge_when_undoped_eV": 0.139, "change_eV": -0.005}, {"band": "valence", "at": "K", "from_the_edge_when_undoped_eV": 0.071, "change_eV": -0.012}], "scattering_potential_for_electrons_eV_ang3": 31.0, "impurity_bands_in_the_gap": [{"spin": "majority", "mean_eV": 0.62, "range_eV": [0.5, 0.68], "filled_percent": 99, "on_the_dopant_percent": 3, "on_its_neighbours_percent": 58, "can_hold_electrons": 1}], "energies_looked_at_eV": [-1.2, 1.7], "notes": ["The cell's own gap is narrower than that between these edges, since other states lie between them."]}, "TASK, a meta-GGA made for band gaps": {"k_mesh": "3×3×3, through Γ", "spin": "It was started with a moment, and the array's moments are all parallel. An edge's level is the two spins' mean.", "outcome": "It gives no free carriers.", "moment_bohr_magnetons": {"cell": 1.0, "in_the_dopant's_sphere": 0.01, "in_its_neighbours'": 1.51}, "undoped_gap_eV": 1.085, "gap_change_eV": 0.003, "conduction_edge": {"shift_eV": -0.019, "weight_kept_percent": 79, "on_the_dopant_percent": 1.1, "split_in_the_minority_spin_between": [{"shift_eV": -0.066, "weight_percent": 11}, {"shift_eV": 0.0, "weight_percent": 79}], "minority_spin_over_majority_eV": 0.04}, "valence_edge": {"shift_eV": -0.022, "weight_kept_percent": 97, "on_the_dopant_percent": 0.1, "split_in_the_minority_spin_between": [{"shift_eV": -0.029, "weight_percent": 65}, {"shift_eV": 0.043, "weight_percent": 30}], "minority_spin_over_majority_eV": 0.024}, "gap_between_the_cell's_filled_and_empty_bands_at_the_k_points_run_eV": 0.256, "next_valleys": [{"band": "conduction", "at": "K", "from_the_edge_when_undoped_eV": 0.027, "change_eV": 0.001}, {"band": "valence", "at": "K", "from_the_edge_when_undoped_eV": 0.038, "change_eV": -0.013}], "impurity_bands_in_the_gap": [{"spin": "majority", "mean_eV": 0.68, "range_eV": [0.56, 0.74], "filled_percent": 100, "on_the_dopant_percent": 3, "on_its_neighbours_percent": 58, "can_hold_electrons": 1}], "energies_looked_at_eV": [-1.0, 1.9], "notes": ["The cell's own gap is narrower than that between these edges, since other states lie between them."]}, "LAK, a meta-GGA made for gaps and bonding": {"k_mesh": "3×3×3, through Γ", "spin": "It was started with a moment, and the array's moments are all parallel. An edge's level is the two spins' mean.", "outcome": "It gives no free carriers.", "moment_bohr_magnetons": {"cell": 1.0, "in_the_dopant's_sphere": 0.02, "in_its_neighbours'": 1.41}, "undoped_gap_eV": 0.942, "gap_change_eV": 0.01, "conduction_edge": {"shift_eV": -0.017, "weight_kept_percent": 94, "on_the_dopant_percent": 0.7, "split_in_the_minority_spin_between": [{"shift_eV": -0.021, "weight_percent": 61}, {"shift_eV": 0.031, "weight_percent": 33}], "minority_spin_over_majority_eV": 0.028}, "valence_edge": {"shift_eV": -0.027, "weight_kept_percent": 97, "on_the_dopant_percent": 0.1, "split_in_the_minority_spin_between": [{"shift_eV": -0.028, "weight_percent": 68}, {"shift_eV": 0.022, "weight_percent": 27}], "minority_spin_over_majority_eV": 0.021}, "gap_between_the_cell's_filled_and_empty_bands_at_the_k_points_run_eV": 0.347, "next_valleys": [{"band": "conduction", "at": "K", "from_the_edge_when_undoped_eV": 0.172, "change_eV": -0.01}, {"band": "valence", "at": "K", "from_the_edge_when_undoped_eV": 0.025, "change_eV": -0.013}], "scattering_potential_for_electrons_eV_ang3": 33.0, "impurity_bands_in_the_gap": [{"spin": "majority", "mean_eV": 0.52, "range_eV": [0.41, 0.58], "filled_percent": 100, "on_the_dopant_percent": 3, "on_its_neighbours_percent": 55, "can_hold_electrons": 1}], "energies_looked_at_eV": [-1.1, 1.8], "notes": ["The cell's own gap is narrower than that between these edges, since other states lie between them."]}, "no_result": {"HSE06": "It wasn't run in this cell."}, "agreement": "The methods agree on the number of free carriers. At the undoped lattice the gap changes by no more than 0.01 eV in r²SCAN, TASK and LAK."}, "run_times": ["PBEsol relaxation of a doped cell in VASP, 8 runs (72 atoms): 746 to 2,302 s each on 8 vCPUs (AMD EPYC, Intel Xeon).", "r²SCAN+rVV10 relaxation of a doped cell in VASP, 4 runs (72 atoms): 2,763 to 15,728 s each on 32 vCPUs (AMD EPYC).", "r²SCAN bands of the doped cell in VASP (72 atoms): 2,477 s on 32 vCPUs (AMD EPYC).", "r²SCAN bands of the undoped cell in VASP (72 atoms): 943 s on 32 vCPUs (AMD EPYC).", "TASK bands of the doped cell in VASP (72 atoms): 2,966 s on 32 vCPUs (Intel Xeon).", "TASK bands of the undoped cell in VASP (72 atoms): 773 s on 32 vCPUs (AMD EPYC).", "LAK bands of the doped cell in VASP (72 atoms): 2,961 s on 32 vCPUs (AMD EPYC).", "LAK bands of the undoped cell in VASP (72 atoms): 603 s on 32 vCPUs (AMD EPYC).", "r²SCAN+rVV10 stress of the doped cell in VASP (72 atoms): 6,841 s on 32 vCPUs (AMD EPYC).", "r²SCAN+rVV10 stress of the undoped cell in VASP (72 atoms): 2,081 s on 32 vCPUs (Intel Xeon)."]}